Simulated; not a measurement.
{"formula": "Cu2PSe4", "space_group": "I-42m", "property": "phonon-limited electrical resistivity", "method": {"name": "Harmonic phonons and their coupling to the electrons by linear response in r²SCAN, without spin–orbit coupling, and then the Boltzmann equation, whose result our own script scales to the converged plasma energy", "program": "dft", "known_error": "In our tests it gave 0.35 to 1.6 times the measured resistivities of 37 compounds, and typically 0.85 times."}, "notes": ["The mesh of phonons stands for a supercell 11 Å wide. The electrons' smearing of 0.4 eV, with which the phonons were calculated, can hide a weak charge-density wave. For the sums over the Fermi surface, the phonons and their coupling were interpolated onto a much denser mesh.", "The resistivity that is given without an axis is the inverse of the conductivity's mean over directions, the mean free path is a mean too, and the plasma energy a root mean square.", "In our tests on 20 superconductors, λ in r²SCAN was typically 1.5 times the value inferred from experiment."], "caution": "Some of these results are doubtful; see the notes after them.", "structure": {"cell": {"a": 5.679, "c": 9.779}, "sites": [["Cu", "4d", 0, 0.5, 0.25], ["P", "2a", 0, 0, 0], ["Se", "8i", 0.238, 0.238, 0.1197]], "relaxed_in": "r²SCAN", "starting_structure": "a calculated one from the Open Quantum Materials Database"}, "values": {"resistivity_300K_microohm_cm": 110, "resistivity_by_axis_300K_microohm_cm": {"a": 110, "c": 120}, "resistivity_rise_300K_percent_per_K": 0.36, "resistivity_77K_microohm_cm": 20, "resistivity_of_8nm_wire_along_best_of_three_axes_300K_microohm_cm": 130, "current_weighted_mean_free_path_300K_nm": 2.1, "drude_lifetime_300K_fs": 7.4, "electronic_thermal_conductivity_by_wiedemann_franz_300K_W_per_m_K": 6.6, "plasma_energy_eV": 2.4, "plasma_energy_by_axis_eV": {"a": 2.4, "c": 2.4}, "root_mean_square_fermi_speed_1e6_m_per_s": 0.21, "states_of_both_spins_at_fermi_level_per_eV_per_atom": 1.12, "electron_phonon_coupling_lambda": 0.55, "transport_electron_phonon_coupling": 0.56, "phonon_energy_below_which_half_of_the_transport_coupling_lies_meV": 10, "phonon_energy_below_which_half_of_the_resistivity_at_77K_lies_meV": 8.2}, "ground_state": {"method": "r²SCAN", "program": "dft", "energy_above_hull_meV_per_atom": 0, "magnetic_order": "none"}, "notes_on_the_results": {"notes": ["The density of states is averaged over much less than 0.1 eV, and a mean over that range differs from it.", "In μΩ cm, the resistivity is 1207 times the transport coupling, λ_tr, over the square of the plasma energy in eV, times 0.95 for how fully 300 K excites the phonons, and times 1.03 for the rest: the current favours the states that scatter least, and the bands change within kT of the Fermi level. The rise with temperature and the value at 77 K are by Ziman's formula, which at 77 K lay 10 to 80% above the full Boltzmann equation in our tests.", "The mean free path is so short that a real crystal's resistivity would begin to saturate, below the value given. The wire is a square one along a, the best of three directions at right angles, whose walls scatter every electron diffusely. Wires in other directions may differ: in our two tests on cubic metals, they gave up to 7% more in NiAl, and about twice as much in ReO₃.", "The mean free path isn't scaled to the converged plasma energy, and its convergence with the mesh for the Fermi surface wasn't checked. With an eighth of the points on the mesh for the Fermi surface, the resistivity comes out within 1%, and the wire's differs by under 1%. The density of states on the mesh for the Fermi surface is 3% below the converged one, so λ is probably about as much too low. The figure that is given for the states at the Fermi level is the converged one, and not the mesh's. The phonons' own mesh wasn't refined.", "The Fermi level lies on a narrow peak, where the density of states is 49% above its mean over about 0.2 eV either way. The smeared phonons don't feel that peak, and scattering would wash it out, so λ may be too high."]}, "run_times": {"this_property": ["r²SCAN single point, 2 runs (7 atoms): 9 s (75 k-points) and 23 s (600 k-points) on 4 vCPUs (Intel Xeon).", "r²SCAN relaxation (7 atoms, 245 k-points, 2 steps): 17 s on 4 vCPUs (Intel Xeon).", "r²SCAN DFPT electron–phonon coupling with its ground state, Boltzmann resistivity and Eliashberg equations (7 atoms, 6×6×6 k-mesh, 2×2×2 q-mesh, 16×16×16 fine k- and q-mesh): 19 min on 60 vCPUs (Intel Xeon).", "Together these used 19 vCPU-hours."]}}